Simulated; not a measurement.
{"formula": "Sr(NO3)2", "space_group": "Pa-3", "property": "the elastic constants, and the bulk, shear and Young's moduli", "method": {"name": "small strains, starting from the crystal as relaxed in r²SCAN", "program": "our DFT code", "run_in": "r²SCAN", "as_run": ["Our DFT code strained the relaxed crystal, in r²SCAN."], "in_general": "The cell is strained slightly along each independent direction, its atoms are relaxed, and the elastic constants are read from the stresses, in the ground state's own method and magnetic order. The moduli are Hill's means for a dense polycrystal at 0 K. They say how a perfect crystal gives at first, and nothing of when it yields or breaks. Our DFT code, VASP or ABINIT gives the forces and stresses, and our own scripts fit the constants to them. Outside our DFT code they also relax the atoms, and they correct VASP's stress for its cutoff."}, "notes": ["Our DFT code strained the relaxed crystal, in r²SCAN."], "structure": {"cell": {"a": 7.768}, "sites": [["Sr", "4a", 0, 0, 0], ["N", "8c", 0.3411, 0.3411, 0.3411], ["O", "24d", 0.0275, 0.7298, 0.7805]], "relaxed_in": "r²SCAN", "starting_structure": "a measured one from the Crystallography Open Database"}, "values": {"bulk_modulus_in_GPa": 37, "shear_modulus_in_GPa": 14, "Young's_modulus_in_GPa": 37}, "notes_on_the_results": {"notes": ["Elastic constants in GPa (atoms relaxed under strains of about 1%): C₁₁ = 48.5, C₁₂ = 31.5, C₄₄ = 19.5.", "A polycrystal, by Hill's mean: bulk modulus 37.2 GPa, shear modulus 14.0 GPa, Young's modulus 37.2 GPa, Poisson's ratio 0.33."]}, "run_times": {"this_calculation": ["Our DFT code, r²SCAN relaxation in a fixed cell for the elastic constants, 3 runs (36 atoms, 54 k-points): from 14 s (3 steps) to 91 s (6 steps) on 16 vCPUs, summing to 2.7 min."]}}